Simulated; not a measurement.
{"formula": "Sc5Mg2Ni2Au", "space_group": "P4/mbm", "property": "optical response and colour of a metal", "method": {"name": "r²SCAN", "program": "dft", "known_error": "In our tests on 21 metals, its reflectance near 633 nm missed the measured one by 4 percentage points in the median, but by 19 to 28 in copper, TiN and AuAl₂, and in an earlier test by 38 in VN."}, "notes": ["The spectrum is that of independent particles, without local fields or spin–orbit coupling. The free electrons' damping isn't calculated, but taken as 0.1 eV. The transitions between bands are smeared by 0.1 eV, and their lifetimes, which would smooth peaks and dips, are left out.", "A reflectance is a flat surface's at normal incidence, and the colour is that of its mirror reflection in daylight. They and ε are means over polarisations. The film is free-standing and has that mean ε, and the sunlight is AM1.5G. The sphere is far smaller than the wavelength, and a value for a range is a mean over photon energy.", "The lowest plasmon is taken as the first energy at which ε₁ rises through zero with an ε₂ under 2, or under 5 if that zero is sharp. The strongest peak of energy loss can lie far higher. Over 8 eV ε₁ often grazes zero, so the plasmon can be many eV wide, and another zero could have counted. Its energy hasn't been tested against measurement."], "structure": {"cell": {"a": 11.009, "c": 3.31}, "sites": [["Sc", "2c", 0, 0.5, 0.5], ["Sc", "8j", 0.0711, 0.2043, 0.5], ["Mg", "4g", 0.1741, 0.6741, 0], ["Ni", "4g", 0.3697, 0.8697, 0], ["Au", "2a", 0, 0, 0]], "relaxed_in": "r²SCAN", "starting_structure": "a calculated one from the Alexandria database"}, "values": {"unscreened_plasma_energy_of_free_electrons_eV": 2.84, "least_unscreened_plasma_energy_over_polarisations_eV": 2.32, "polarisation_of_plasmon_and_onset": "along c", "lowest_plasmon_eV": 12.38, "interband_onset_eV": null, "reflectance_percent": {"450 nm": 52, "550 nm": 49, "633 nm": 53, "650 nm": 54}, "permittivity_at_633_nm": {"ε1": -3.9, "ε2": 13}, "interband_ε2": {"0.5 eV": 78, "0.75 eV": 61, "1 eV": 37, "1.25 eV": 23, "1.5 eV": 19, "2 eV": 13, "3 eV": 9.8, "5 eV": 8.2}, "plasmonic_quality_−ε1/ε2_at_633_nm": 0.3, "colour_CIELAB": {"L*": 76, "a*": 2, "b*": -1, "C*": 2}, "sunlight_absorbed_by_an_opaque_piece_percent": 40, "daylight_through_a_10_nm_film_percent": 33, "width_of_hyperbolic_range_eV": 0.0, "absorption_of_a_small_sphere_in_water_um2_per_um3": {"400 to 700 nm": 22, "700 to 1350 nm": 6.3}, "mean_interband_ε2_from_800_to_2500_nm": 41}, "ground_state": {"method": "r²SCAN", "program": "dft", "energy_above_hull_meV_per_atom": 16, "magnetic_order": "none"}, "notes_on_the_results": {"notes": ["The free electrons' plasma energy is 2.84 eV (2.3 across c and 3.7 along c). The plasmon is given for light polarised along c, where the crystal conducts best. That polarisation's ε₁ first rises through zero at 2.01 eV, but with an ε₂ of 11 that is too damped to count as a plasmon. The lowest zero that is sharp, or has little loss, is the plasmon at 12.38 eV.", "Up to 8 eV, the mean ε₂ of the transitions between bands has a local peak of 8.9 at 5.2 eV. For light polarised along c, the ε₂ of the transitions between bands is already over 1 at 0.3 eV, the lowest energy that is looked at, so no onset is given. A clear window, in which it stays under 1 just above the plasmon, is looked for only where the plasmon lies under 5 eV.", "At 633 nm, by axis, ε is −5.3 + 14i across c and −1.0 + 10i along c. Depending on the polarisation, it reflects 57% across c and 45% along c, a contrast of 12 points.", "Between 0.5 and 5 eV, a small sphere of it in water absorbs with its most prominent peak at 4.35 eV, where its cross-section for each volume is 63 μm² per μm³ and ε is −1.8 + 5.9i for the polarisation that absorbs most. The sphere's plasmon needs ε₁ near −3.5 and a small ε₂.", "From 2.02 eV to 3.00 eV, ε₁ is negative for one polarisation and positive for another, and that is the widest of several such stretches. But to count as hyperbolic it has to be larger in size than ε₂ in both, and no such range is 0.05 eV wide. Within that stretch it comes nearest at 2.28 eV, where ε is −2.7 + 14i across c and 1.9 + 12i along c."]}, "run_times": {"this_property": ["r²SCAN single point with independent-particle optics (20 atoms, 144 k-points, 72-point k-mesh for the optics, 320 bands, k·p interpolation between the k-points): 6.3 min on 4 vCPUs (Intel Xeon)."]}}